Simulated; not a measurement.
{"material": "amorphous SiO₂/largely crystalline HfO₂ with an oxide layer of 50% Dy and 50% Pa", "family": "dipole layers between amorphous silica and largely crystalline hafnia", "design": {"dopant": "Dy", "codopant": "Pa", "share": 50}, "added_cations_1e14_per_cm2": {"Dy": 3.63, "Pa": 3.63}, "method": "Learned potentials made this structure. NEP89 quenched the two films, and PET-MAD relaxed them, and then, with every mass set to 25 u, melted the middle of the stack at 5000 K, held it at 3200 K for 4.5 ps, cooled it to 1400 K in 9 ps and then to 100 K, and relaxed it. r²SCAN in our DFT code at 500 eV (PAW, Γ point, dipole correction) then relaxed it for up to 12 steps, towards 0.12 eV/Å. Atoms tagged 0 stayed where the potentials put them, and those tagged 2 moved as one body. The undoped stacks' and crystalline oxides' values were calculated beforehand in our DFT code, with the same PAW files. A threshold shift is the vacuum step of a blank, which is the same stack with a layer of HfO₂, less this stack's. The learned potential is poor for open 4f shells, so it melted Y in place of Dy, and only the DFT relaxation tells the two apart. There Dy is trivalent, with its 4f electrons held in the core, so their levels are left out of the gap.", "check_against_measurements": "This method missed its check: for six elements, differences between mean shifts were 0.32 V off, where 0.25 was allowed and predicting no change gives 0.44. That supports a large change's direction, and not its size. The other quantities are unchecked. Measured with Dy alone, in other stacks: about −0.25 V from a 1 nm cap, of which an unknown share reached the interface (Van Elshocht et al., Journal of Vacuum Science and Technology B 27, 209, 2009). No measured shift was compared for Pa.", "limits": "There is no silicon channel, gate metal or fixed charge, and the layer was put at the interface by hand. The potentials have no explicit long-range electrostatics. PET-MAD's energies favour large dipoles more than r²SCAN's do, so it probably exaggerates differences between layers. The slab's free faces can set its gap. The melt's height is fixed by an assumed volume for each oxide, which the added thickness mostly repeats.", "note": "This is one small glass. Its step scatters from glass to glass by 0.6 to 1.2 V, depending on the layer, so only the mean of many is a prediction. A state's shares are as our DFT code divides it among the atoms, and another division would give other shares.", "caution": "Some of these results are doubtful; see the notes after them.", "zero_of_the_shifts": "The blank only adds HfO₂ to HfO₂, which should shift nothing, yet its vacuum step lies 0.26 ± 0.05 V from that of the stack with no layer, for an unknown cause. So the zero of these shifts is unsure by about that much, and those from the blank were mostly more negative than the measured ones. This layer's mean shift is negative from the blank and positive from the stack with no layer, so the calculation doesn't show which way it moves a threshold.", "threshold_shift_of_all_cells_V": {"mean": -0.192, "standard_error": 0.068, "cells": 128, "mean_from_the_stack_with_no_layer": 0.073}, "r2SCAN": {"vacuum_step_hafnia_less_silica_eV": -1.786, "slab_gap_eV": 2.884, "highest_filled_state_shares": {"O": 0.95, "Si": 0.04, "Hf": 0.0, "Dy": 0.01, "Pa": 0.0}, "lowest_empty_state_shares": {"O": 0.08, "Si": 0.0, "Hf": 0.0, "Dy": 0.0, "Pa": 0.91}, "threshold_shift_V": 0.01, "largest_force_left_eV_per_angstrom": 0.039, "dopants": {"Dy": {"effective_coordination_number": 5.59, "oxygen_bond_angstrom": 2.271, "share_of_its_oxygens_on_Si": 0.36, "share_of_its_oxygens_on_Hf": 0.55}, "Pa": {"effective_coordination_number": 5.19, "oxygen_bond_angstrom": 2.157, "share_of_its_oxygens_on_Si": 0.5, "share_of_its_oxygens_on_Hf": 0.35}}, "Si_O_Si_bridges": 40, "oxygens_on_one_Si": 16, "O_O_bonds": 0}, "structure_from_the_learned_potentials": {"cell_angstrom": [10.5, 10.5, 30.0], "elements": "O O Si O Si Si Si O O O O Si O O O O O O O Si O Si O Si O Si Si O O Si O Si O O O O O Si O O Si O Si Si O O Si O O O O Si Si O O O Si O Si O O O O O O O O Si O Si Si O O O O O Hf O O Hf Hf Hf O O Hf O O O O O Hf O O Hf Hf Hf Hf O O O O O Hf O Hf O O O Hf O O O O O O O Hf Hf Hf Hf Hf O Hf Hf O O O O O O Hf O O Hf O O O Hf O O Hf O O O O O Dy O O O O O O Pa O O Dy Dy O O Pa Pa Pa O O O O Dy", "tags": "101011100100100101101010100100100100001110111010000001001110011101100010112121111111211222211212121111211221211222221111112121111111211112211111111111111111111111111111", "positions_angstrom": [[3.377, 1.21, 10.002], [4.858, 1.587, 7.654], [4.878, 6.701, 9.548], [4.294, 5.002, 6.732], [9.377, 0.434, 14.755], [2.642, 4.26, 13.798], [0.372, 8.631, 11.18], [9.667, 4.363, 6.137], [8.791, 8.791, 8.28], [7.559, 1.938, 12.918], [9.619, 6.216, 7.8], [8.195, 3.984, 6.757], [0.84, 7.734, 12.448], [8.882, 0.385, 5.185], [7.023, 5.058, 6.401], [8.951, 1.034, 9.502], [2.601, 3.229, 5.921], [4.108, 9.705, 11.571], [6.685, 2.714, 10.008], [2.325, 1.642, 6.021], [5.882, 2.776, 14.725], [7.65, 1.052, 6.031], [1.628, 9.543, 10.632], [9.894, 7.629, 8.536], [8.182, 7.655, 12.614], [5.708, 5.776, 6.989], [1.197, 8.036, 6.26], [2.515, 2.689, 18.264], [0.794, 8.129, 7.858], [0.125, 5.529, 6.706], [4.251, 5.468, 10.357], [8.999, 10.402, 8.286], [2.305, 1.253, 7.625], [7.013, 3.366, 17.017], [0.942, 1.291, 5.279], [7.701, 0.554, 7.583], [5.988, 5.991, 8.577], [3.509, 1.893, 8.531], [6.822, 9.694, 11.757], [5.547, 7.749, 10.567], [0.343, 6.427, 13.289], [0.524, 9.231, 5.408], [5.444, 8.794, 11.805], [2.829, 0.07, 11.108], [10.069, 6.456, 19.396], [8.339, 3.732, 8.354], [1.527, 1.405, 13.692], [3.242, 3.494, 8.541], [4.696, 9.592, 7.097], [5.389, 7.23, 6.327], [7.774, 2.646, 5.978], [4.857, 0.524, 6.396], [4.173, 8.086, 7.005], [9.215, 3.234, 10.772], [3.883, 7.493, 8.499], [3.593, 0.827, 5.412], [8.316, 2.619, 9.623], [2.15, 0.921, 12.287], [6.101, 1.671, 13.491], [1.544, 5.079, 7.366], [6.196, 0.616, 5.498], [5.385, 8.005, 13.225], [1.749, 5.64, 13.772], [10.281, 7.573, 10.094], [0.556, 6.672, 5.64], [2.099, 0.637, 14.934], [10.365, 1.251, 13.706], [10.387, 0.167, 5.765], [2.803, 8.039, 6.144], [2.924, 4.26, 7.136], [8.251, 9.263, 12.414], [10.269, 0.291, 7.376], [5.089, 2.806, 21.349], [8.482, 1.098, 21.901], [6.098, 4.571, 22.991], [8.346, 4.503, 14.682], [1.823, 6.317, 23.968], [3.278, 4.685, 20.262], [8.601, 5.816, 17.192], [1.515, 6.45, 20.229], [6.374, 9.56, 18.636], [6.67, 1.334, 16.246], [2.475, 6.189, 18.393], [7.676, 6.301, 20.398], [9.508, 1.068, 23.746], [7.313, 9.507, 20.42], [2.916, 1.103, 20.298], [6.096, 1.07, 22.998], [8.294, 2.818, 24.092], [3.153, 8.069, 23.929], [6.986, 6.323, 22.373], [1.792, 10.173, 18.392], [5.086, 6.306, 21.322], [1.823, 9.814, 23.971], [4.041, 8.082, 22.079], [6.987, 2.819, 22.373], [1.918, 3.02, 20.081], [8.292, 6.313, 24.088], [7.559, 3.009, 20.391], [5.053, 4.779, 18.067], [5.342, 7.875, 18.334], [0.632, 8.242, 20.681], [9.51, 4.569, 23.733], [0.403, 1.652, 20.331], [8.9, 4.014, 16.565], [3.149, 1.066, 23.919], [0.072, 2.81, 23.029], [5.606, 5.674, 15.064], [6.987, 9.82, 22.376], [8.568, 4.561, 22.001], [3.236, 7.763, 20.228], [8.292, 9.814, 24.099], [0.071, 6.316, 23.032], [0.07, 9.814, 23.041], [6.096, 8.07, 23.0], [0.783, 4.564, 24.806], [4.086, 4.556, 22.124], [4.049, 1.038, 22.064], [5.148, 4.079, 16.123], [9.09, 4.797, 19.993], [3.46, 0.896, 18.113], [0.592, 4.547, 20.535], [9.508, 8.069, 23.741], [9.067, 8.142, 20.075], [3.151, 4.57, 23.918], [6.645, 9.866, 16.661], [7.491, 1.102, 18.361], [2.504, 9.818, 22.071], [7.29, 7.646, 15.284], [8.18, 8.413, 18.266], [4.415, 6.371, 19.171], [4.979, 9.805, 21.633], [0.783, 1.069, 24.815], [8.919, 1.466, 19.767], [8.514, 8.07, 22.047], [0.446, 4.48, 16.407], [5.118, 0.577, 19.179], [1.822, 2.816, 23.966], [0.782, 8.063, 24.813], [9.739, 10.079, 19.696], [1.226, 10.193, 20.281], [2.56, 6.281, 22.134], [4.882, 2.097, 17.071], [2.661, 2.879, 22.116], [3.781, 4.247, 12.7], [9.346, 3.281, 18.621], [5.173, 8.834, 15.352], [3.21, 4.289, 15.348], [2.937, 7.567, 15.724], [10.074, 9.904, 15.798], [5.878, 0.362, 14.468], [3.851, 10.016, 16.702], [8.441, 9.955, 13.871], [5.148, 3.644, 11.142], [6.674, 4.762, 12.125], [8.621, 1.622, 15.596], [9.231, 3.285, 12.831], [5.87, 2.784, 19.011], [10.372, 6.958, 14.774], [9.832, 5.414, 12.643], [1.726, 6.011, 16.274], [9.044, 7.803, 16.415], [7.114, 6.14, 13.676], [9.609, 9.59, 11.568], [0.524, 7.724, 17.162], [1.565, 3.05, 13.633], [5.004, 1.876, 12.327], [1.757, 9.448, 16.281]]}, "structure_after_r2SCAN": {"cell_angstrom": [10.5, 10.5, 30.0], "elements": "O O Si O Si Si Si O O O O Si O O O O O O O Si O Si O Si O Si Si O O Si O Si O O O O O Si O O Si O Si Si O O Si O O O O Si Si O O O Si O Si O O O O O O O O Si O Si Si O O O O O Hf O O Hf Hf Hf O O Hf O O O O O Hf O O Hf Hf Hf Hf O O O O O Hf O Hf O O O Hf O O O O O O O Hf Hf Hf Hf Hf O Hf Hf O O O O O O Hf O O Hf O O O Hf O O Hf O O O O O Dy O O O O O O Pa O O Dy Dy O O Pa Pa Pa O O O O Dy", "tags": "101011100100100101101010100100100100001110111010000001001110011101100010112121111111211222211212121111211221211222221111112121111111211112211111111111111111111111111111", "positions_angstrom": [[3.436, 1.223, 10.004], [4.858, 1.587, 7.654], [4.913, 6.759, 9.547], [4.294, 5.002, 6.732], [9.514, 0.578, 14.726], [2.772, 4.394, 13.853], [0.448, 8.676, 11.16], [9.667, 4.363, 6.137], [8.791, 8.791, 8.28], [7.675, 2.027, 12.961], [9.619, 6.216, 7.8], [8.195, 3.984, 6.757], [0.922, 7.804, 12.444], [8.882, 0.385, 5.185], [7.023, 5.058, 6.401], [8.96, 1.045, 9.498], [2.601, 3.229, 5.921], [4.214, 9.777, 11.613], [6.744, 2.752, 10.074], [2.325, 1.642, 6.021], [6.01, 2.903, 14.778], [7.65, 1.052, 6.031], [1.729, 9.566, 10.635], [9.894, 7.629, 8.536], [8.307, 7.755, 12.637], [5.708, 5.776, 6.989], [1.197, 8.036, 6.26], [2.748, 2.891, 18.337], [0.794, 8.129, 7.858], [0.125, 5.529, 6.706], [4.311, 5.543, 10.404], [8.999, 10.402, 8.286], [2.305, 1.253, 7.625], [7.175, 3.554, 17.035], [0.942, 1.291, 5.279], [7.701, 0.554, 7.583], [5.988, 5.991, 8.577], [3.509, 1.893, 8.531], [6.935, 9.768, 11.74], [5.61, 7.84, 10.524], [0.431, 6.52, 13.318], [0.524, 9.231, 5.408], [5.555, 8.863, 11.793], [2.914, 0.099, 11.119], [10.272, 6.706, 19.452], [8.339, 3.732, 8.354], [1.671, 1.518, 13.691], [3.242, 3.494, 8.541], [4.696, 9.592, 7.097], [5.389, 7.23, 6.327], [7.774, 2.646, 5.978], [4.857, 0.524, 6.396], [4.173, 8.086, 7.005], [9.302, 3.257, 10.755], [3.883, 7.493, 8.499], [3.593, 0.827, 5.412], [8.359, 2.635, 9.638], [2.252, 0.98, 12.291], [6.216, 1.797, 13.543], [1.544, 5.079, 7.366], [6.196, 0.616, 5.498], [5.544, 8.08, 13.221], [1.844, 5.751, 13.809], [10.317, 7.619, 10.095], [0.556, 6.672, 5.64], [2.253, 0.786, 14.95], [10.506, 1.377, 13.676], [10.387, 0.167, 5.765], [2.803, 8.039, 6.144], [2.924, 4.26, 7.136], [8.367, 9.358, 12.413], [10.269, 0.291, 7.376], [5.286, 3.063, 21.393], [8.682, 1.342, 21.952], [6.298, 4.827, 23.043], [8.47, 4.642, 14.694], [2.023, 6.573, 24.02], [3.464, 4.951, 20.309], [8.737, 6.083, 17.197], [1.712, 6.696, 20.264], [6.59, 9.763, 18.675], [6.853, 1.501, 16.282], [2.645, 6.453, 18.401], [7.891, 6.56, 20.466], [9.708, 1.325, 23.797], [7.507, 9.74, 20.47], [3.112, 1.333, 20.362], [6.296, 1.326, 23.05], [8.494, 3.074, 24.144], [3.352, 8.325, 23.981], [7.186, 6.579, 22.424], [1.971, 10.396, 18.457], [5.293, 6.55, 21.359], [2.023, 10.07, 24.023], [4.236, 8.336, 22.128], [7.186, 3.076, 22.425], [2.135, 3.258, 20.142], [8.492, 6.569, 24.14], [7.76, 3.233, 20.448], [5.227, 4.976, 18.104], [5.556, 8.076, 18.39], [0.836, 8.494, 20.741], [9.71, 4.825, 23.785], [0.591, 1.923, 20.358], [9.042, 4.29, 16.602], [3.348, 1.323, 23.971], [0.271, 3.067, 23.081], [5.758, 5.822, 15.116], [7.186, 10.077, 22.428], [8.766, 4.806, 22.052], [3.438, 7.997, 20.27], [8.491, 10.071, 24.15], [0.27, 6.572, 23.084], [0.27, 10.071, 23.093], [6.295, 8.327, 23.052], [0.983, 4.82, 24.857], [4.283, 4.818, 22.177], [4.257, 1.29, 22.124], [5.281, 4.235, 16.167], [9.301, 5.044, 20.048], [3.675, 1.088, 18.188], [0.791, 4.783, 20.573], [9.708, 8.325, 23.793], [9.278, 8.392, 20.132], [3.35, 4.827, 23.969], [6.873, 10.014, 16.684], [7.686, 1.315, 18.387], [2.706, 10.063, 22.13], [7.425, 7.789, 15.272], [8.406, 8.661, 18.317], [4.585, 6.58, 19.202], [5.179, 10.058, 21.694], [0.983, 1.325, 24.866], [9.114, 1.71, 19.807], [8.717, 8.339, 22.103], [0.586, 4.684, 16.436], [5.335, 0.787, 19.246], [2.022, 3.072, 24.018], [0.982, 8.319, 24.865], [9.939, 10.332, 19.772], [1.416, 10.447, 20.347], [2.762, 6.535, 22.188], [5.072, 2.265, 17.126], [2.865, 3.134, 22.171], [3.92, 4.378, 12.768], [9.497, 3.549, 18.647], [5.365, 8.971, 15.386], [3.335, 4.479, 15.4], [3.051, 7.77, 15.731], [10.246, 10.083, 15.78], [6.018, 0.481, 14.509], [4.06, 10.186, 16.78], [8.591, 10.057, 13.871], [5.241, 3.751, 11.176], [6.752, 4.847, 12.173], [8.762, 1.749, 15.575], [9.337, 3.372, 12.815], [6.082, 2.998, 19.042], [10.467, 7.069, 14.801], [9.928, 5.504, 12.663], [1.844, 6.225, 16.288], [9.156, 8.081, 16.411], [7.248, 6.241, 13.696], [9.716, 9.675, 11.551], [0.63, 7.929, 17.13], [1.731, 3.157, 13.654], [5.106, 2.023, 12.392], [1.944, 9.658, 16.361]]}, "notes_on_the_results": {"known_limit": "Where our DFT code holds a lanthanide's 4f shell in the core, it uses pslibrary's PAW files with an added f projector. That projector was set by agreement with VASP, so a repeat in VASP isn't wholly independent. "}, "run_times": ["melt and quench of 2 cells with the learned potential PET-MAD, 64 runs (168 atoms): 2,068 to 5,717 s each on 4 vCPUs (AMD EPYC, Intel Xeon).", "r²SCAN relaxation in our DFT code, 128 runs (168 atoms): 324 to 1,745 s each on 16 vCPUs (AMD EPYC, Intel Xeon).", "HSE06 single point in our DFT code, 4 runs (168 atoms): 558 to 1,203 s each on 16 vCPUs (AMD EPYC, Intel Xeon)."]}